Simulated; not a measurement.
{"formula": "Sr3Pd6As4P2", "space_group": "Immm", "property": "plasma frequency and Fermi velocity", "method": {"name": "r²SCAN", "program": "The DFT code and BoltzTraP2 26.3.1", "known_error": "In our tests on 28 metals, its plasma frequencies missed the measured ones by 13% in the median and were mostly too high, most of all in the magnets Fe and FeSn, at 1.7 and 2.6 times the measured."}, "notes": ["BoltzTraP2 interpolated the bands from 350 irreducible k-points. The sums over the Fermi surface are at 300 K, without spin–orbit coupling. The plasma frequency is Drude's, unscreened. All electrons are taken to have one mean free path λ, which isn't calculated. Correlations that make electrons heavier are left out."], "structure": {"cell": {"a": 4.336, "b": 10.082, "c": 13.177}, "sites": [["Sr", "2a", 0, 0, 0], ["Sr", "4i", 0, 0, 0.3273], ["Pd", "4h", 0, 0.2282, 0.5], ["Pd", "8l", 0, 0.2571, 0.1485], ["As", "8l", 0, 0.3731, 0.3296], ["P", "4g", 0, 0.3902, 0]], "relaxed_in": "r²SCAN", "starting_structure": "a calculated one, made by putting other elements into a structure from the Materials Project or the Crystallography Open Database and relaxing it with the learned potential PET-OMat"}, "values": {"plasma_frequency_eV": 3.86, "rms_fermi_velocity_1e5_m_per_s": 5.53, "resistivity_times_mean_free_path_1e-16_ohm_m2": 19.1, "lowest_plasma_frequency_eV": 2.32, "highest_plasma_frequency_eV": 4.88, "resistivity_times_mean_free_path_along_best_axis_1e-16_ohm_m2": 12.9, "resistivity_times_mean_free_path_along_worst_axis_1e-16_ohm_m2": 49.5}, "ground_state": {"method": "r²SCAN", "program": "dft", "energy_above_hull_meV_per_atom": 0, "magnetic_order": "none"}, "notes_on_the_results": {"notes": ["The plasma frequency is 4.88 eV along b, 3.92 along a and 2.32 along c, with a root mean square of 3.86. On their own k-mesh, these sums have 0.36 states per eV and atom at the Fermi level.", "The resistivity times λ is 12.9 × 10⁻¹⁶ Ω m² along b, 16.9 along a and 49.5 along c, with a harmonic mean of 19.1."]}, "run_times": {"this_property": ["r²SCAN single point with band energies, 5 runs (15 atoms, 160 k-points): from 13 s (bands at 54 k-points) to 41 s (bands at 320 k-points) on 16 vCPUs (AMD EPYC), summing to 2.4 min.", "BoltzTraP2, band interpolation and Boltzmann transport, 3 runs (15 atoms, 8 bands): from 4 s (350 irreducible k-points) to 7 s (54 irreducible k-points) on 4 vCPUs (AMD EPYC), summing to 17 s.", "Together these used 40 vCPU-minutes."]}}